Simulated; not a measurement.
{"formula": "Cs3Y2USe6", "space_group": "C2/m", "property": "electric field gradients and quadrupole couplings", "method": {"name": "r²SCAN+rVV10", "program": "dft", "known_error": "In our tests on 74 crystals, none a known magnet or with a U, 83 quadrupole couplings lay typically 10% from the measured ones, but small ones can be far off, and in four salts with nearly degenerate d orbitals Fe's Mössbauer splittings were mostly 1.6 to 3 times too large."}, "notes": ["The gradients are for atoms at rest. Vzz is the tensor's principal value of largest size. A coupling is the size of eQVzz/h, for the isotope's tabulated quadrupole moment Q (Stone, IAEA, INDC(NDS)-0833, 2021). A site's number counts its element's sites in the structure's order.", "Spin–orbit coupling is left out, which can move the gradients at and beside U. In our tests it moved some heavy elements' by next to nothing, and Bi's in Bi₂Se₃ by over half.", "The gradients are those of the magnetic state, whose order, uneven filling of the orbitals or slight distortion can give a site a gradient or an asymmetry that the structure's symmetry forbids. Where it makes a site's atoms differ, the largest is given. An NQR line leaves out the hyperfine field of that order, which would split it.", "The remaining notes are on the crystal's structure and ground state.", "A partly filled 5f shell has several states in r²SCAN, and a calculation can end in one that is up to 0.1 eV per atom above the lowest, with another gap and another ranking of the magnetic orders.", "The ground state's moments on uranium are the spins alone, without the orbital moments that spin–orbit coupling brings. The real moments on uranium, and their order, may be quite different, or they may vanish.", "r²SCAN puts the filled 5f levels of uranium too high and the empty ones too low, so the real gap may be much wider than r²SCAN's.", "The ground state's band edges weren't searched for again with spin–orbit coupling, so its gap with that may be too wide. The ground state's two gaps alone don't show whether spin–orbit coupling has inverted the bands.", "With spin–orbit coupling a gap in r²SCAN+rVV10 is usually too narrow, unless the bands are inverted, so it needn't be nearer the real one than the gap without.", "r²SCAN+rVV10 can choose the wrong magnetic order, or give one to a crystal that really has none."], "values": {"sites": {"Cs1": {"Vzz_1e21_V_per_m2": -14.3, "asymmetry": 0.03, "Vzz_axis": "at 40° to its shortest bond (to Se)", "isotope": "133Cs", "quadrupole_coupling_size_MHz": 1.19, "highest_NQR_line_MHz": 0.254}, "Cs2": {"Vzz_1e21_V_per_m2": -14.2, "asymmetry": 0.01, "Vzz_axis": "at 42° to its shortest bond (to Se)", "isotope": "133Cs", "quadrupole_coupling_size_MHz": 1.18, "highest_NQR_line_MHz": 0.253}, "Y": {"Vzz_1e21_V_per_m2": 1.34, "asymmetry": 0.04}, "U": {"Vzz_1e21_V_per_m2": null}, "Se1": {"Vzz_1e21_V_per_m2": -2.17, "asymmetry": 0.44}, "Se2": {"Vzz_1e21_V_per_m2": -2.16, "asymmetry": 0.39}}}, "structure": {"cell": {"a": 7.387, "b": 12.794, "c": 8.676, "beta": 106.49}, "sites": [["Cs", "2a", 0, 0, 0], ["Cs", "4g", 0, 0.3345, 0], ["Y", "4h", 0, 0.1668, 0.5], ["U", "2d", 0, 0.5, 0.5], ["Se", "4i", 0.2221, 0, 0.6879], ["Se", "8j", 0.2332, 0.3297, 0.6886]], "relaxed_in": "r²SCAN+rVV10", "starting_structure": "a calculated one from the Alexandria database"}, "ground_state": {"method": "r²SCAN+rVV10", "program": "dft", "energy_above_hull_meV_per_atom": 3, "magnetic_order": "antiferromagnetic"}, "notes_on_the_results": {"notes": ["In 10²¹ V/m², Vzz comes out as +8.46 (asymmetry 0.05) at U. That isn't given as a value, since the f shell may be partly filled, and this calculation can't be relied on for which of its orbitals are filled."]}, "run_times": {"this_property": ["r²SCAN+rVV10 single point with electric field gradients, with its SCF unconverged, 2 runs (24 atoms, 60 k-points, spin-polarised): 13 to 26 min each on 16 vCPUs (Intel Xeon).", "r²SCAN+rVV10 single point with electric field gradients (24 atoms, 60 k-points, spin-polarised): 16 min on 32 vCPUs (Intel Xeon).", "Together these used 19 vCPU-hours."]}}